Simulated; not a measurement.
{"subject": "Segregation of Ta to the coincidence interface of Cu(111) with two sheets of graphene", "series": ["Guests at the coincidence interface of Cu(111) with two sheets of graphene, in which the guest changes", "Ta at the interfaces of Cu (fcc), in which the other material or the faces that meet changes"], "method": "Plane-wave PAW r²SCAN+rVV10, at a cutoff of 450 eV, with no spin–orbit coupling, zero-point energy or entropy. The periodic cell has 136 sites and one guest for every 0.66 nm² of the interface, 8.7 Å from its images. Its size is fixed, and its second interface, whose atoms are held, is 15.5 Å away across the Cu. The learned potential PET-MAD proposed forms at the interface from 23 starts. r²SCAN+rVV10 relaxed 7 of those forms, mostly the likeliest to be lowest. The perfect crystal, in a cell of 108 sites, was searched likewise. The starts had the guest both on sites and in holes, and an atom that it replaces goes to the perfect crystal. A guest beside a vacancy wasn't tried, and a large one may lie lower there. Nor was it tried on the sites of the C or inside that, where it may lie lower. Relaxations ran to 0.015 eV/Å, looser than the program's default, on 6 k-points with a Gaussian smearing of 0.25 eV. Each energy is a single point on 36 k-points, at a smearing of 0.15 eV, with a search for lower electronic states, extrapolated to no smearing. In those the program solves a few k-points and interpolates to the rest, which isn't its default, and the search's trials take a coarser mesh. The other cells' meshes are about as dense. The other methods are such single points on r²SCAN+rVV10's lowest structures, scaled to their own volume of Cu: rev-vdW-DF2 (390 eV, lengths × 1.0138) and RPBE+D4 (390 eV, lengths × 0.998). Neighbours are an element's atoms up to 1.25 times as far as its nearest. A segregation energy is a form's energy less that of the guest's lowest form in the perfect crystal, so a negative one means that the interface binds it. Whether the guest would dissolve or precipitate isn't tested.", "known_errors": "In our tests on 6 cases at interfaces, twice the area moved the lowest segregation energy by 0.04 eV on average (8% of the mean size, and at most 0.11 eV), and the change in the work of separation by 0.07 eV on average (8% of the mean size, and at most 0.18 eV). Harder searches on other potentials found a form over 0.05 eV lower, in the bulk or at the interface, in none of 20 random cases, and on the faces in 4 of 20. None of those tests had a compound wire or SiO2. ", "lab_check": "Too few measurements could be compared to pass or fail our segregation energies at interfaces. Against the only one, a loosely measured enthalpy at Al's interface with Al₂O₃, r²SCAN bound the guest too weakly, by 57% of the measured size.", "clean_interface": {"method": "r²SCAN+rVV10", "surface_cells_of_wire_and_partner": [12, 13], "angle_between_their_shortest_lattice_vectors_deg": 16.1, "wire_strain_percent": 0, "partner_principal_strains_percent": [-1.5, -1.5], "wire_thickness_A": 15.5, "partner_thickness_A": 6.6, "wire_atoms_in_a_full_layer": 12, "wire_atoms_added_at_the_interface": 0, "wires_outer_layers": [{"atoms": 12, "spacing_from_the_partners_first_layer_A": 3.26}], "pairs_across_the_interface": {"Cu-C": {"shortest_A": 3.28}}, "work_of_separation_J_m2": 0.49, "work_of_parting_one_layer_within_the_wire_J_m2": 3.25, "found_by": "learned potentials' searches over translations and the number of the wire's atoms, with the lowest forms relaxed in r²SCAN+rVV10. The orientation and termination were chosen, and the interface was kept sharp."}, "doubts": ["Some of these results are doubtful; see the notes after them."], "in_the_perfect_crystal": [{"form": "in place of Cu", "r²SCAN+rVV10": {"site_without_the_guest": {"neighbours": "12 Cu at a mean 2.52 Å", "Voronoi_volume_A3": 11.3}, "guest_to_neighbours_A": {"Cu": [2.58, 2.58, 2.58, 2.58, 2.58, 2.58, 2.58, 2.58, 2.58, 2.58, 2.58, 2.58]}, "guest_Voronoi_volume_A3": 12.1, "largest_move_of_the_host_A": 0.06, "guest_Bader_charge_e": 1.18, "guest_Hirshfeld_moment_muB": 0.0}, "rev-vdW-DF2": {"guest_Hirshfeld_moment_muB": 0.0}, "RPBE+D4": {"guest_Hirshfeld_moment_muB": 0.0}}], "at_the_interface": [{"form": "in place of Cu, 0.7 Å from the plane", "such_places_per_nm2": 4.56, "r²SCAN+rVV10": {"site_without_the_guest": {"neighbours": "9 Cu at a mean 2.51 Å and 8 C at a mean 3.70 Å", "Voronoi_volume_A3": 14.2}, "guest_off_that_site_A": 0.92, "guest_to_neighbours_A": {"C": [2.53, 2.54, 2.54, 2.55, 2.56, 2.57], "Cu": [2.65, 2.66, 2.66, 2.66, 2.66, 2.67, 3.18, 3.18, 3.19]}, "guest_Voronoi_volume_A3": 13.7, "largest_move_of_the_host_A": 0.39, "guest_Bader_charge_e": 1.22, "guest_Hirshfeld_moment_muB": 0.0, "segregation_energy_eV": -0.01}, "RPBE+D4": {"guest_Hirshfeld_moment_muB": 0.0}}, {"form": "in place of Cu, 3.7 Å from the plane", "such_places_per_nm2": 4.56, "r²SCAN+rVV10": {"site_without_the_guest": {"neighbours": "12 Cu at a mean 2.51 Å", "Voronoi_volume_A3": 11.2}, "guest_to_neighbours_A": {"Cu": [2.54, 2.54, 2.55, 2.57, 2.57, 2.57, 2.57, 2.57, 2.57, 2.65, 2.65, 2.65]}, "guest_Voronoi_volume_A3": 12.2, "largest_move_of_the_host_A": 0.19, "guest_Bader_charge_e": 1.21, "guest_Hirshfeld_moment_muB": 0.0, "segregation_energy_eV": -0.01}}, {"form": "in place of Cu, 3.7 Å from the plane (the tightest site)", "such_places_per_nm2": 4.56, "r²SCAN+rVV10": {"site_without_the_guest": {"neighbours": "12 Cu at a mean 2.51 Å", "Voronoi_volume_A3": 11.2}, "guest_to_neighbours_A": {"Cu": [2.54, 2.55, 2.55, 2.57, 2.57, 2.57, 2.57, 2.57, 2.57, 2.65, 2.65, 2.65]}, "guest_Voronoi_volume_A3": 12.2, "largest_move_of_the_host_A": 0.18, "guest_Bader_charge_e": 1.21, "guest_Hirshfeld_moment_muB": 0.0, "segregation_energy_eV": 0.0}}, {"form": "in place of Cu, 3.7 Å from the plane", "such_places_per_nm2": 4.56, "r²SCAN+rVV10": {"site_without_the_guest": {"neighbours": "12 Cu at a mean 2.51 Å", "Voronoi_volume_A3": 11.2}, "guest_to_neighbours_A": {"Cu": [2.54, 2.55, 2.55, 2.57, 2.57, 2.57, 2.57, 2.57, 2.57, 2.65, 2.65, 2.65]}, "guest_Voronoi_volume_A3": 12.2, "largest_move_of_the_host_A": 0.18, "guest_Bader_charge_e": 1.21, "guest_Hirshfeld_moment_muB": 0.0, "segregation_energy_eV": 0.0}}, {"form": "in place of Cu, 3.7 Å from the plane", "such_places_per_nm2": 4.56, "r²SCAN+rVV10": {"site_without_the_guest": {"neighbours": "12 Cu at a mean 2.51 Å", "Voronoi_volume_A3": 11.2}, "guest_to_neighbours_A": {"Cu": [2.54, 2.54, 2.55, 2.57, 2.57, 2.57, 2.57, 2.57, 2.57, 2.65, 2.65, 2.65]}, "guest_Voronoi_volume_A3": 12.2, "largest_move_of_the_host_A": 0.18, "guest_Bader_charge_e": 1.21, "guest_Hirshfeld_moment_muB": 0.0, "segregation_energy_eV": 0.01}}], "lowest_form": {"segregation_energy_eV": {"r²SCAN+rVV10": -0.01, "RPBE+D4": -0.19}, "agreement": "In RPBE+D4 the interface binds the guest. In r²SCAN+rVV10 the value is within 0.05 eV of zero. They span 0.18 eV, or 95% of the largest."}, "cohesion": {"method": "The cell is parted between its two materials by 13 Å of vacuum, with a dipole correction, and relaxed. The change in the work of separation is the guest's energy on the faces less that in its lowest form at the interface (Rice and Wang's measure), so a positive one strengthens it and a negative one embrittles it. This is ideal brittle parting, with no plasticity, and it matters only as far as the guest gathers there. r²SCAN+rVV10 relaxed 3 of the potential's forms on the faces. The two materials stay joined at the cell's second interface.", "lab_check": "This sort missed its lab check, of the sign of a guest's effect on adhesion. With the guest in the lowest form that counted on either face, r²SCAN (in some cases r²SCAN+rVV10) had the right sign in 12 of 13 cases where it lowers a measured adhesion, and in 6 of 11 where it raises one (3 of 11 before we found values on oxides' faces unsound, and stopped counting them). With the guest kept on the wire's face those were 9 of 13 and 9 of 11. Most of the measurements are loose, and a bare face can be far more reactive than a real one.", "with_the_guest_on_the_face_of_the_wire": {"form": "in place of Cu, 1.9 Å beneath the outermost plane of the face of Cu", "r²SCAN+rVV10": {"site_without_the_guest": {"neighbours": "12 Cu at a mean 2.51 Å", "Voronoi_volume_A3": 11.2}, "guest_to_neighbours_A": {"Cu": [2.55, 2.55, 2.55, 2.57, 2.57, 2.57, 2.57, 2.57, 2.57, 2.66, 2.66, 2.66]}, "guest_Voronoi_volume_A3": 12.2, "largest_move_of_the_host_A": 0.21, "guest_Bader_charge_e": 1.21, "guest_Hirshfeld_moment_muB": 0.0, "change_in_work_function_eV": -0.01, "segregation_energy_eV": -0.02}, "rev-vdW-DF2": {"guest_Hirshfeld_moment_muB": 0.0}, "RPBE+D4": {"guest_Hirshfeld_moment_muB": 0.0}, "change_in_work_of_separation_eV_per_guest": {"r²SCAN+rVV10": -0.01, "RPBE+D4": 0.08}, "at_this_coverage": {"r²SCAN+rVV10": {"J_m2": 0.0, "percent_of_the_clean_work": -0.5}}, "agreement": "In RPBE+D4 it raises the work of separation of the interface. In r²SCAN+rVV10 the value is within 0.05 eV of zero. They span 0.09 eV, or 112% of the largest."}, "with_the_guest_on_the_face_of_the_other_material": {"form": "added, 1.9 Å beyond the outermost plane of the face of C", "r²SCAN+rVV10": {"guest_to_neighbours_A": {"C": [2.38, 2.38, 2.38, 2.38, 2.38, 2.39]}, "largest_move_of_the_host_A": 0.21, "guest_Bader_charge_e": 0.76, "guest_Hirshfeld_moment_muB": 3.18, "change_in_work_function_eV": -0.07, "segregation_energy_eV": 5.53}, "rev-vdW-DF2": {"guest_Hirshfeld_moment_muB": 3.01}, "RPBE+D4": {"guest_Hirshfeld_moment_muB": 3.02}, "change_in_work_of_separation_eV_per_guest": {"r²SCAN+rVV10": 5.54, "RPBE+D4": 5.37}, "at_this_coverage": {"r²SCAN+rVV10": {"J_m2": 1.35, "percent_of_the_clean_work": 275.0}}, "agreement": "The methods agree on the sign. In r²SCAN+rVV10 and RPBE+D4 it raises the work of this parting, which isn't the easiest. They span 0.17 eV, or 3% of the largest."}}, "structure": {"about": "The lowest form at the interface, relaxed in r²SCAN+rVV10, in Å, from the guest outwards. The interface is normal to z.", "cell": [[7.552, 4.36, 0.0], [-7.552, 4.36, 0.0], [0.0, 0.0, 22.1]], "atoms": "Ta 0.00 0.00 0.00; C -0.38 -1.31 2.13; C -1.35 -0.30 2.13; C 0.98 -0.98 2.13; C -0.96 1.05 2.12; C 1.37 0.37 2.12; C 0.40 1.39 2.12; Cu 1.24 2.18 -0.87; Cu -1.26 2.17 -0.87; Cu 2.51 -0.01 -0.87; Cu -2.52 -0.03 -0.86; Cu 1.27 -2.18 -0.86; Cu -1.26 -2.19 -0.86; Cu 1.22 0.69 -2.85; Cu -1.24 0.69 -2.85; Cu 0.00 -1.44 -2.85; C -0.77 -2.66 2.24; C -2.71 -0.64 2.24; C 1.95 -1.98 2.24; C -1.93 2.06 2.23; C 2.73 0.71 2.24; C 0.79 2.73 2.24; Cu -0.01 2.89 -2.92; Cu 2.51 -1.47 -2.92; Cu -2.52 -1.48 -2.92; C 0.20 -3.65 2.30; C -2.12 -2.98 2.30; C -3.09 -1.97 2.29; C 1.56 -3.32 2.30; C 3.30 -1.64 2.29; C -3.67 0.37 2.29; C -3.28 1.72 2.29; C 3.69 -0.30 2.29; C 3.11 2.05 2.29; C -1.54 3.39 2.29; C -0.18 3.73 2.29; C 2.14 3.06 2.29; Cu 3.77 2.16 -0.91; Cu -3.77 2.16 -0.91; Cu -0.01 4.36 -0.91; Cu 2.50 2.88 -2.92; Cu -2.52 2.88 -2.93; Cu 3.76 0.70 -2.93; Cu -3.77 0.70 -2.92; Cu 5.03 -0.01 -0.92; Cu -5.04 -0.01 -0.91; Cu -0.01 1.42 -4.95; Cu 1.24 -0.75 -4.95; Cu -1.27 -0.76 -4.95; C -5.02 0.04 2.32; C 5.04 0.04 2.32; C 0.27 0.21 5.66; Cu 2.49 1.42 -4.96; Cu -2.52 1.42 -4.96; Cu -0.01 -2.92 -4.96; C -1.09 -0.12 5.65; C 1.23 -0.79 5.66; C 0.65 1.55 5.66; C -1.48 -1.46 5.65; C -2.06 0.88 5.65; C 0.85 -2.13 5.66; C -0.51 -2.47 5.66; C -0.32 2.56 5.66; C 2.59 -0.46 5.66; Cu 1.24 3.60 -4.97; Cu -1.27 3.61 -4.97; Cu 3.76 -0.76 -4.97; C 2.01 1.89 5.65; Cu -3.79 -0.76 -4.97; C -1.67 2.22 5.66; C 2.98 0.88 5.65; C -2.83 -1.80 5.64; C -3.41 0.55 5.64; C 1.82 -3.14 5.65; C 3.56 -1.46 5.66; C -3.80 -0.79 5.64; C 0.07 3.90 5.66; C -0.90 -3.81 5.66; Cu 6.29 0.72 -2.93; Cu -6.30 0.72 -2.92; Cu -0.01 -0.04 -7.02; Cu 5.02 1.42 -4.97; Cu -5.04 1.42 -4.97; C 4.33 1.22 5.65; C -4.38 1.55 5.65; Cu 1.24 2.14 -7.02; Cu -1.27 2.14 -7.02; Cu 2.50 -0.04 -7.02; Cu -2.53 -0.04 -7.02; Cu 1.25 -2.22 -7.02; Cu -1.27 -2.22 -7.02; C 4.91 -1.13 5.66; C -5.16 -1.13 5.64; C 5.30 0.21 5.66; Cu 3.76 2.14 -7.03; Cu -0.01 4.33 -7.03; Cu -3.78 2.14 -7.03; C -6.12 -0.12 5.65; Cu 5.02 -0.04 -7.03; Cu -5.05 -0.04 -7.03; Cu -0.02 -0.07 8.91; Cu 1.24 0.68 -9.09; Cu -1.27 0.68 -9.08; Cu -0.02 -1.50 -9.08; Cu 1.23 2.11 8.92; Cu -1.29 2.11 8.92; Cu 2.49 -0.07 8.91; Cu 1.23 -2.25 8.91; Cu -2.54 -0.06 8.92; Cu -1.28 -2.25 8.92; Cu -0.02 2.86 -9.09; Cu 2.50 -1.50 -9.09; Cu -2.53 -1.50 -9.09; Cu 2.50 2.86 -9.09; Cu -2.53 2.86 -9.09; Cu 3.76 0.68 -9.09; Cu -3.79 0.68 -9.09; Cu -0.02 4.29 8.92; Cu 3.75 2.11 8.92; Cu -3.80 2.11 8.92; Cu 5.01 -0.07 8.92; Cu -5.06 -0.07 8.92; Cu -0.02 1.40 10.96; Cu 1.24 -0.79 10.96; Cu -1.28 -0.78 10.96; Cu 6.28 0.68 -9.09; Cu -6.31 0.68 -9.09; Cu 2.49 1.39 10.96; Cu -2.54 1.40 10.96; Cu -0.02 -2.97 10.96; Cu 1.24 3.57 10.96; Cu -1.28 3.58 10.96; Cu 3.75 -0.78 10.96; Cu -3.80 -0.79 10.96; Cu 5.01 1.39 10.96; Cu -5.06 1.40 10.96"}, "notes_on_the_results": {"doubts": ["In rev-vdW-DF2, at the interface, there's no value. Another form or spin state lies over 0.05 eV below r²SCAN+rVV10's lowest there, in that method."]}, "run_times": ["r²SCAN+rVV10 stresses of the perfect crystal, for its lattice, in the DFT code (1 atoms): 5 s on 16 vCPUs (AMD EPYC).", "relaxations with the learned potential PET-MAD, which propose the guest's sites, 3 runs (108 to 136 atoms): 112 to 137 s each on 16 vCPUs (AMD EPYC, Intel Xeon).", "r²SCAN+rVV10 relaxation, 17 runs (108 to 136 atoms): 95 to 4,929 s each on 8 vCPUs (AMD EPYC, Intel Xeon).", "r²SCAN+rVV10 single point, with a search for lower electronic states, in the DFT code, 4 runs (108 to 136 atoms): 348 to 854 s each on 16 vCPUs (AMD EPYC, Intel Xeon).", "rev-vdW-DF2 stresses of the perfect crystal, for its lattice, in the DFT code (1 atoms): 6 s on 16 vCPUs (AMD EPYC).", "rev-vdW-DF2 single point, with a search for lower electronic states, in the DFT code, 2 runs (108 atoms): 392 to 1,040 s each on 8 vCPUs (AMD EPYC, Intel Xeon).", "RPBE+D4 stresses of the perfect crystal, for its lattice, in the DFT code (1 atoms): 6 s on 16 vCPUs (AMD EPYC).", "RPBE+D4 single point, with a search for lower electronic states, in the DFT code, 2 runs (108 atoms): 452 to 892 s each on 8 vCPUs (AMD EPYC, Intel Xeon).", "r²SCAN+rVV10 single point, with a search for lower electronic states, in the DFT code, 8 runs (136 to 137 atoms): 30 to 72 s each on one H100.", "rev-vdW-DF2 single point, with a search for lower electronic states, in the DFT code, 4 runs (136 to 137 atoms): 23 to 36 s each on one H100.", "rev-vdW-DF2 single point, with a search for lower electronic states, in the DFT code (136 atoms): 227 s on 16 vCPUs (AMD EPYC).", "RPBE+D4 single point, with a search for lower electronic states, in the DFT code, 4 runs (136 to 137 atoms): 20 to 62 s each on one H100.", "RPBE+D4 single point, with a search for lower electronic states, in the DFT code (136 atoms): 257 s on 16 vCPUs (AMD EPYC).", "r²SCAN+rVV10 relaxation, 3 runs (136 to 137 atoms): 24 to 35 s each on one H100.", "rev-vdW-DF2 single point, with a search for lower electronic states, in the DFT code (136 atoms): 24 s on one H200.", "RPBE+D4 single point, with a search for lower electronic states, in the DFT code (136 atoms): 29 s on one H200."]}